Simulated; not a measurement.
{"formula": "ScMn2Ga5", "space_group": "I4/mmm", "property": "surface energy and work function", "of": {"face": "(0 0 1)", "terminations": ["2 Ga, with Mn at 1.67 Å beneath it as cut", "ScGa, with 2 Ga at 2.13 Å beneath it as cut"]}, "method": {"name": "r²SCAN on a slab", "program": "dft", "known_error": "In our r²SCAN tests on four faces of Fe and Ni, work functions were 0.25 to 1.0 eV too low, and Fe's mean surface energy matched measurement; other magnets' are untested."}, "notes": ["The slab was started in the crystal's magnetic order, and no other was tried at the face.", "The surface stress is rough: in our test on one face of a metal, it went from 0.8 to 1.9 N/m with the mesh and the thickness.", "The moments are sizes, for each element's outermost atoms, however deep those lie. Each is within a sphere whose radius is about 0.4 of its atom's shortest bond, so a change in that bond at the face changes the value by that alone.", "The cut breaks 25.3 Ga–Ga (2.91 Å) and 25.3 Sc–Ga (2.91 Å) bonds per nm², for the two new faces together.", "The slab's two sides differ, so its energy and stress are their means, and any pair of numbers is in the order of the terminations.", "The slab is bare and stoichiometric. A learned potential (PET-OMat) chose its cut and starting positions, from which r²SCAN relaxed it, with its middle held. A reconstruction may have been missed, and no other thickness was tried.", "The remaining notes are on the crystal's structure and ground state.", "r²SCAN can give a metal moments that are too large, or that the real one lacks, and can choose the wrong order."], "structure": {"cell": {"a": 3.974, "c": 15.739}, "sites": [["Sc", "2a", 0, 0, 0], ["Mn", "4e", 0, 0, 0.2416], ["Ga", "2b", 0, 0, 0.5], ["Ga", "8g", 0, 0.5, 0.1354]], "relaxed_in": "r²SCAN", "starting_structure": "a calculated one from the Alexandria database", "slab": {"atoms": 16, "thickness_A": 15.7, "surface_cell": {"a": 3.97, "b": 3.97, "gamma": 90.0}}}, "values": {"mean_surface_energy_J_per_m2": 1.29, "work_function_eV": [4.55, 3.49], "mean_tensile_surface_stress_averaged_over_directions_N_per_m": 1.1, "outer_atoms_move_out_from_slab_middle_A": [{"Ga": -0.01}, {"Sc": -0.06, "Ga": -0.13}], "moment_within_spheres_of_topmost_atoms_μB": [{"Mn": 3.42}, {"Mn": 3.23}], "their_moment_within_spheres_in_the_crystal_μB": [{"Mn": 3.4}, {"Mn": 3.4}]}, "ground_state": {"method": "r²SCAN", "program": "dft", "energy_above_hull_meV_per_atom": 6, "magnetic_order": "antiferromagnetic"}, "run_times": {"this_property": ["The learned potential PET-OMat, first guess at the structure, which DFT may not use (16 atoms): 10 s on 4 vCPUs (AMD EPYC).", "The learned potential PET-OMat, screening and relaxations of candidate slabs, 4 runs (at most 96 atoms): from 43 s (1 face) to 3.8 min (13 faces) on 16 vCPUs, summing to 6.9 min.", "r²SCAN relaxation in a fixed cell (16 atoms, 100 k-points, spin-polarised, cell with vacuum, 5 steps): 74 s on 4 vCPUs (Intel Xeon 6975P-C).", "r²SCAN relaxation in a fixed cell (96 atoms, 15 k-points, spin-polarised, cell with vacuum, 6 steps): 7.2 min on 16 vCPUs (AMD EPYC).", "r²SCAN single point (16 atoms, 196 k-points, spin-polarised, cell with vacuum): 62 s on 4 vCPUs (Intel Xeon 6975P-C).", "r²SCAN single point, 3 runs (spin-polarised): from 3 s (16 atoms, 980 k-points) to 13 s (96 atoms, 28 k-points, cell with vacuum) on one H100 GPU, summing to 24 s.", "r²SCAN relaxation in a fixed cell, 2 runs (spin-polarised, cell with vacuum, 6 steps): 6.7 min (64 atoms, 20 k-points) and 7.6 min (48 atoms, 30 k-points) on 16 vCPUs (Intel Xeon).", "r²SCAN single point, 3 runs (spin-polarised): from 1.9 min (48 atoms, 56 k-points, cell with vacuum) to 9.7 min (64 atoms, 42 k-points, cell with vacuum) on 16 vCPUs, summing to 14 min.", "r²SCAN single point (16 atoms, 952 k-points, spin-polarised): 5.4 min on 4 vCPUs (AMD EPYC).", "Together these used 12 vCPU-hours and 24 s of an H100.", "These runs were for 4 cuts of its faces together."]}}